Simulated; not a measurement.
{"film": "amorphous In–Ga–Zn oxide (In:Ga:Zn = 1:4:1)", "defect": "one added H", "method": "Plane-wave PAW DFT in VASP 6.6.1, with the potentials In_d, Ga_d_GW, Zn, O and H, at 450 eV, in a periodic amorphous cell of about 72 metal atoms, made self-consistent at the one k-point (¼, ¼, ¼). Each run begins with a rough one in PBEsol, which in a charged cell gives a BRMIX warning, as it starts from neutral atoms. Every run is a single point at a structure that r²SCAN relaxed in our DFT code, in a cell that a learned potential had quenched. A defect's structure is a minimum from a search about one site. It needn't be the lowest there, nor its charge the stable one. The cell has one defect for about 100 O, and a uniform background cancels any charge. Its O are matched to the perfect film's by the least movement, which also names any vacant site, and a distance from the defect is from the nearest of that site and its H. r²SCAN and LAK are meta-GGAs, and HSE06 is a screened hybrid. A shift is a core electron's binding energy, as XPS sees it, less its element's mean in the perfect cell. An initial-state shift has no hole, and is that of the depth of r²SCAN's 1s level, for the metals too. A shift with the hole comes from the cost in total energy of taking an electron from one atom's O 1s, In 3d, Ga 2p or Zn 2p shell and out of the cell, while the valence electrons relax, without spin, and the atoms and the other core electrons are held. That cost less the 1s level's depth is set against its mean over eight O, or two atoms of that metal, drawn at random from the perfect cell, and the difference is added to the initial-state shift. A defect's cell is aligned with the perfect one on the levels of the half of the atoms that lie furthest from the defect. The atoms described are any hydroxyl's O, the nearest metal to any H on metal and, where electrons are trapped, the nearby metal or pair of metals whose spheres gain most s electrons in r²SCAN. Beside an H, those must also match the metals that hold the electrons in our DFT code. If that leaves no O or no metal, the most changed one is added, which is that within 4 Å whose 1s level the defect moves most, up or down. In, Ga and Zn count as bonded to O within 2.65, 2.35 and 2.5 Å, and to H within 2.45, 2.2 and 2.25, and H to O within 1.3.", "film's_making": "The film is modelled by 8 cubic, periodic and stoichiometric cells of 174 atoms, with no surface and no hydrogen of their own. A learned potential cooled each from a melt, at 10 K/ps from 1,900 to 700 K, at no pressure. r²SCAN relaxed the cells to zero pressure, though a cube keeps a shear stress of about 1 GPa, and aged them: it put a vacancy (neutral, and +2) or a proton at each O, or a hydride beside each metal atom, relaxed, undid that and relaxed again, and kept any form that was over 0.04 eV lower with no O–O or metal–metal bond. A wider search can still find lower ones. A sputtered or ALD film isn't made so, and its structure may differ.", "known_errors": "An initial-state shift can have the wrong sign beside a defect: in our first 450 or so defects, r²SCAN's hole added 0.4 to 1.0 eV at a hydroxyl, and took 0.3 to 1.0 eV from a metal with trapped electrons, 0.2 ± 0.1 from a hydride's metal and 0.1 ± 0.2 from an O beside a vacancy. Beside a charged defect that was alone, with no free carriers, the shifts would be roughly 0.2 eV higher for each positive charge and lower for each negative one, which can be 100% of them, and that isn't added. The few drawn atoms leave the zero of the shifts with a hole unsure by about 0.04 eV, or 8% of a shift of 0.5 eV. In five defects' cells, a cutoff of 600 eV or four k-points moved r²SCAN's shifts by at most 0.01 eV, or 2% of their mean size. Between gases, such shifts were within about 5% of those of PySCF with all electrons, though each metal had only two or three gases. No larger cell was tried, and no second code has repeated a film.", "lab_check": "Against hydroxyls' measured O 1s shifts in eight crystalline hydroxides and oxyhydroxides, r²SCAN's were 14% (0.16 eV) off on average, mostly too small, which passes our bar of 25%. LAK's and HSE06's were 12% off. In amorphous InGaZnO₄, ZnGa₂O₄ and ZnAl₂O₄, seven separations of O 1s from a metal's line, less the same in that metal's own oxide, were 92% (0.23 eV) off in r²SCAN, which misses that bar, though the sources themselves scatter by 0.1 to 0.3 eV. The shifts of metal–metal bonds in GaSe and InSe had the right sign and were 33% too small, but are too few for a test. No shift at a vacancy or a hydride was checked.", "series": "XPS shifts: added H atoms in amorphous In–Ga–Zn oxide (In:Ga:Zn = 1:4:1)", "cell": {"name": "cell 6, site 131", "atoms_with_no_defect": "In12 Ga48 Zn12 O102", "side_Å": 13.08, "film's_density_g/cm³": 5.53}, "charge": "−1", "hydrogen_is": "H on metal", "atoms_within_4_Å_of_the_defect_or_described_below,_by_their_numbers_in_this_cell,_xyz_in_Å": "H 174: 0.00 0.00 0.00; Ga 53: -1.58 0.14 0.78; In 1: 1.51 -1.05 -0.32; Ga 52: -0.11 1.30 -1.72; O 131: -1.85 0.97 -1.03; O 97: -0.54 -0.05 2.40; O 113: 1.32 0.18 -2.20; O 80: 0.48 2.56 -0.45; O 92: -2.22 -1.59 0.13; O 75: 2.66 0.51 0.59; O 107: 0.92 -2.42 1.16; O 142: 0.27 -2.48 -1.62; O 84: -1.61 2.28 1.56; Ga 18: 2.18 2.32 0.49; Ga 41: -1.41 -2.80 -1.00; In 5: 0.27 -1.91 3.03; Ga 51: -0.83 3.51 0.43; O 102: -3.35 0.23 1.42; O 135: 1.24 2.76 2.11; In 11: -0.19 1.80 3.28; O 164: 2.90 -2.62 -0.76", "about_this_form": ["This form came from a search for H on metal, which usually isn't the lowest at this charge: in r²SCAN a hydroxyl beside a metal–metal bond is often lower.", "The film doesn't go back once this defect is undone, so its changes include a lasting rearrangement."], "atoms": [{"line": "O 1s of atom 102", "is": "the most changed O within 4 Å", "neighbours_(and_how_many_O_each_metal_has)": "Ga at 1.89 Å (5 O), Ga at 1.97 Å (5 O), Zn at 2.03 Å (4 O), In at 2.29 Å (5 O)", "from_the_defect_Å": 3.65, "in_the_perfect_film": "Ga at 1.81 Å (4 O), Ga at 1.86 Å (4 O), Zn at 2.04 Å (4 O)", "moved_from_there_Å": 0.62, "initial-state_shift_in_r²SCAN_eV": -0.61, "of_which_the_change_from_the_perfect_film_eV": -0.56, "shift_with_the_hole_eV": {"r²SCAN": -0.68, "LAK": -0.72, "HSE06": -0.7}}, {"line": "Ga 2p of atom 53", "is": "the nearest metal to an H on metal", "neighbours": "O at 1.89, 1.93, 1.95, 2.01 and 2.28 Å; H at 1.77 Å; nearest metal Ga at 2.97 Å", "from_the_defect_Å": 1.77, "in_the_perfect_film": "O at 1.81, 1.84, 1.85 and 1.90 Å; nearest metal Ga at 3.13 Å", "moved_from_there_Å": 0.7, "initial-state_shift_in_r²SCAN_eV": -0.1, "of_which_the_change_from_the_perfect_film_eV": 0.0, "shift_with_the_hole_eV": {"r²SCAN": -0.34, "LAK": -0.29, "HSE06": -0.34}}], "other_atoms_within_4_Å": {"columns": "the atom (and its neighbours), its distance from the defect in Å, its initial-state shift in r²SCAN, and the change in that from the perfect film, in eV", "rows": ["In 1 (5 O and 1 H, was 6 O) 1.87 -0.09 0.11", "Ga 52 (4 O and 1 H, was 4 O) 2.16 0.30 0.16", "O 131 (Ga3) 2.33 0.17 -0.40", "O 97 (In2Ga) 2.46 -0.35 -0.48", "O 113 (InGa2Zn, was InGaZn) 2.57 0.20 0.40", "O 80 (Ga3) 2.64 0.04 -0.03", "O 92 (Ga3, was Ga2Zn) 2.73 -0.22 0.15", "O 75 (In2Ga) 2.77 -0.09 0.22", "O 107 (In2Ga, was In2Ga2) 2.84 -0.40 -0.22", "O 142 (InGa2) 2.98 -0.16 -0.05", "O 84 (In2Ga2, was In2Ga) 3.20 0.05 -0.24", "Ga 18 (5 O) 3.22 -0.18 0.04", "Ga 41 (4 O) 3.29 0.17 0.20", "In 5 (5 O) 3.60 -0.33 -0.53", "Ga 51 (4 O) 3.63 0.01 -0.11", "O 135 (InGa2) 3.69 -0.17 -0.11", "In 11 (5 O) 3.75 0.35 -0.24", "O 164 (InGa2) 3.98 -0.18 0.31"]}, "initial-state_shifts_in_r²SCAN_of_the_cell's_102_O": {"mean_change_from_the_perfect_film_of_the_12_within_4_Å_eV": -0.08, "greatest_eV": {"here": 0.99, "at_the_same_sites_in_the_perfect_film": 0.88}, "number_over_+0.8_eV": {"here": 2, "at_the_same_sites_in_the_perfect_film": 1}}, "rough_addition_to_the_shifts_beside_the_defect_if_it_were_alone,_with_no_background_or_free_carriers,_as_a_point_charge_in_the_film's_calculated_static_permittivity_eV": -0.21, "mean_seconds_for_one_hole_on_16_vCPUs,_with_the_last_two_starting_from_r²SCAN's_orbitals": {"the start in PBEsol": 293, "r²SCAN": 488, "LAK": 484, "HSE06": 3000}, "run_times": ["r²SCAN ground state, with core levels and field gradients, in VASP, 2 runs (174 to 175 atoms): 579 to 790 s each on 16 vCPUs (AMD EPYC, Intel Xeon).", "single points with a core hole in r²SCAN, then LAK, then HSE06, in VASP, 2 runs (175 atoms): 4,005 to 4,530 s each on 16 vCPUs (AMD EPYC).", "LAK ground state, with core levels and field gradients, in VASP (175 atoms): 917 s on 16 vCPUs (AMD EPYC).", "HSE06 ground state, with core levels and field gradients, in VASP (175 atoms): 4,523 s on 16 vCPUs (AMD EPYC)."]}